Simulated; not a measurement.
{"formula": "FeV2S4", "space_group": "P1", "property": "orbital make-up of the electronic states", "method": {"name": "r²SCAN, with Löwdin's projections of the states", "program": "our DFT code", "known_error": "In our tests on 61 crystals, our DFT code and VASP agreed within 0.05 eV on a centre and 1 point on a share nine times in ten, but another choice of orbitals often changes a share by 10 to 60% of itself, and typically moves a centre by 0.1 eV, or by 0.3 for an early metal's d and 0.7 for a metal's p."}, "notes": ["Our DFT code projects the states on free atoms' orbitals, made orthogonal by Löwdin's method, and our own script averages over energy, so counts and shares are approximate.", "A shell's centre is the mean energy of the middle 80% of its filled states, over all its element's atoms, and its marks are the means around their 10% and 90% points. Its count includes its share of the bonds, so a formally empty shell has one too.", "Energies are from the valence-band top, and states are counted down to −12 eV, or −17 for V 3d and S 3p. A shell may have gaps between its marks, so its centre is a mean and needn't be a level. Weight in a distant band can pull a mark far out, and the centre too.", "The shares of the highest filled and the lowest empty state are means over any states that are degenerate with them. Those within 0.3 eV can differ, since a flatter band nearby can outweigh that state.", "The rest of the states lies in shells that aren't named, such as most elements' outer s, or in no orbital, as between the atoms. Most metals' empty p shells aren't projected on, so their neighbours' counts and shares take in part of that weight.", "The remaining notes are on the crystal's structure and ground state.", "r²SCAN's large moments can open a gap in a chalcogenide or pnictide of Fe, Co or Ni that is really a metal, as FeSe is, though a real gap may also be over twice as wide.", "r²SCAN can choose the wrong magnetic order, or give one to a crystal that really has none."], "caution": "The crystal's structure or ground state is in some doubt; see the notes after the results.", "values": {"filled_shells": {"Fe 3d": {"electrons_per_atom": 6.3, "centre_eV": -3.97, "lower_mark_eV": -5.8, "upper_mark_eV": -1.0}, "V 3d": {"electrons_per_atom": 3.7, "centre_eV": -2.24, "lower_mark_eV": -6.0, "upper_mark_eV": -0.4}, "S 3p": {"electrons_per_atom": 4.7, "centre_eV": -3.94, "lower_mark_eV": -6.0, "upper_mark_eV": -1.7}}, "shares_within_0.3_eV_of_the_valence_band_top_percent": {"V 3d": 55, "Fe 3d": 27, "S 3p": 15, "the rest": 3}, "shares_within_0.3_eV_of_the_conduction_band_bottom_percent": {"Fe 3d": 50, "V 3d": 37, "S 3p": 10, "the rest": 4}, "shares_of_the_highest_filled_state_percent": {"V 3d": 48, "Fe 3d": 31, "S 3p": 18, "the rest": 3}, "shares_of_the_lowest_empty_state_percent": {"Fe 3d": 48, "V 3d": 38, "S 3p": 9, "the rest": 4}}, "structure": {"cell": {"a": 6.503, "b": 6.695, "c": 11.966, "alpha": 88.64, "beta": 89.22, "gamma": 63.08}, "sites": [["Fe", "1a", 0, 0, 0], ["Fe", "1a", 0.0322, 0.4452, 0.2296], ["Fe", "1a", 0.2901, 0.1851, 0.4856], ["Fe", "1a", 0.5468, 0.9078, 0.7523], ["V", "1a", 0.0512, 0.8993, 0.4809], ["V", "1a", 0.2613, 0.7082, 0.2394], ["V", "1a", 0.301, 0.6516, 0.7245], ["V", "1a", 0.5123, 0.4619, 0.4904], ["V", "1a", 0.5495, 0.3925, 0.9745], ["V", "1a", 0.7637, 0.2236, 0.7411], ["V", "1a", 0.778, 0.6958, 0.9752], ["V", "1a", 0.8072, 0.1379, 0.2267], ["S", "1a", 0.1452, 0.5508, 0.5671], ["S", "1a", 0.1579, 0.0425, 0.6508], ["S", "1a", 0.16, 0.5658, 0.0656], ["S", "1a", 0.1705, 0.0585, 0.155], ["S", "1a", 0.4021, 0.3, 0.8158], ["S", "1a", 0.3951, 0.7887, 0.9026], ["S", "1a", 0.4144, 0.3198, 0.3174], ["S", "1a", 0.4144, 0.8109, 0.3994], ["S", "1a", 0.6522, 0.537, 0.1455], ["S", "1a", 0.6486, 0.0485, 0.0672], ["S", "1a", 0.6635, 0.0751, 0.5711], ["S", "1a", 0.6655, 0.5684, 0.6483], ["S", "1a", 0.897, 0.7982, 0.3184], ["S", "1a", 0.9043, 0.2882, 0.3981], ["S", "1a", 0.917, 0.8285, 0.8167], ["S", "1a", 0.9087, 0.3273, 0.8974]], "relaxed_in": "r²SCAN", "starting_structure": "a calculated one from the Alexandria database"}, "ground_state": {"method": "r²SCAN", "program": "our DFT code", "energy_above_hull_meV_per_atom": 22, "magnetic_order": "ferrimagnetic"}, "notes_on_the_results": {"notes": ["The remaining notes are on the crystal's structure and ground state.", "The crystal's relaxation moved far from the starting structure."]}, "run_times": {"this_property": ["Our DFT code, r²SCAN single point with density of states (28 atoms, 75 k-points, 500-point k-mesh for the density of states, spin-polarised): 26 min on 16 vCPUs (Intel Xeon)."]}}